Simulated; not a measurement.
{"formula": "Ta3VB8", "space_group": "P6/mmm", "property": "optical response and colour of a metal", "method": {"name": "r²SCAN", "program": "dft", "known_error": "In our tests on 21 metals, its reflectance near 633 nm missed the measured one by 4 percentage points in the median, but by 19 to 28 in copper, TiN and AuAl₂, and in an earlier test by 38 in VN."}, "notes": ["The spectrum is that of independent particles, without local fields or spin–orbit coupling. The free electrons' damping isn't calculated, but taken as 0.1 eV. The transitions between bands are smeared by 0.1 eV, and their lifetimes, which would smooth peaks and dips, are left out.", "A reflectance is a flat surface's at normal incidence, and the colour is that of its mirror reflection in daylight. They and ε are means over polarisations. The film is free-standing and has that mean ε, and the sunlight is AM1.5G. The sphere is far smaller than the wavelength, and a value for a range is a mean over photon energy.", "These are the figures of the magnetic order that is given, and can change much with that order. The plasma energy and colour can be far off if the moments are false.", "The lowest plasmon is taken as the first energy at which ε₁ rises through zero with an ε₂ under 2, or under 5 if that zero is sharp."], "caution": "The crystal's structure or ground state is in some doubt; see the notes after the results.", "values": {"unscreened_plasma_energy_of_free_electrons_eV": 6.74, "least_unscreened_plasma_energy_over_polarisations_eV": 6.3, "polarisation_of_plasmon_and_onset": "across c", "lowest_plasmon_eV": null, "interband_onset_eV": null, "reflectance_percent": {"450 nm": 60, "550 nm": 68, "633 nm": 72, "650 nm": 73}, "permittivity_at_633_nm": {"ε1": -16, "ε2": 18}, "interband_ε2": {"0.5 eV": 115, "0.75 eV": 55, "1 eV": 38, "1.25 eV": 30, "1.5 eV": 23, "2 eV": 17, "3 eV": 7.7, "5 eV": 9.0}, "plasmonic_quality_−ε1/ε2_at_633_nm": 0.9, "colour_CIELAB": {"L*": 86, "a*": 0, "b*": 7, "C*": 7}, "sunlight_absorbed_by_an_opaque_piece_percent": 25, "daylight_through_a_10_nm_film_percent": 25, "width_of_hyperbolic_range_eV": 0.0, "absorption_of_a_small_sphere_in_water_um2_per_um3": {"400 to 700 nm": 20, "700 to 1350 nm": 2.7}, "mean_interband_ε2_from_800_to_2500_nm": 45}, "structure": {"cell": {"a": 3.068, "c": 12.931}, "sites": [["Ta", "1a", 0, 0, 0], ["Ta", "2e", 0, 0, 0.2572], ["V", "1b", 0, 0, 0.5], ["B", "4h", "1/3", "2/3", 0.1289], ["B", "4h", "1/3", "2/3", 0.385]], "relaxed_in": "r²SCAN", "starting_structure": "a calculated one, made by putting other elements into a structure from the Materials Project or the Crystallography Open Database and relaxing it with the learned potential PET-OMat"}, "ground_state": {"method": "r²SCAN", "program": "dft", "energy_above_hull_meV_per_atom": 54, "magnetic_order": "antiferromagnetic", "kind_of_order_is_decided_in_this_method": false}, "notes_on_the_results": {"notes": ["The free electrons' plasma energy is 6.74 eV (6.9 across c and 6.3 along c). The plasmon is given for light polarised across c, where the crystal conducts best. That polarisation's ε₁ first rises through zero at 3.39 eV, but with an ε₂ of 6.8 that is too damped to count as a plasmon. That polarisation has no plasmon up to 24 eV.", "Up to 8 eV, the mean ε₂ of the transitions between bands has a local peak of 9.8 at 5.6 eV. For light polarised across c, the ε₂ of the transitions between bands is already over 1 at 0.3 eV, the lowest energy that is looked at, so no onset is given.", "At 633 nm, depending on the polarisation, it reflects 70% across c and 76% along c, a contrast of 6 points.", "Between 0.5 and 5 eV, a small sphere of it in water absorbs with its most prominent peak at 3.19 eV, where its cross-section for each volume is 46 μm² per μm³ and ε is −1.9 + 6.6i for the polarisation that absorbs most. The sphere's plasmon needs ε₁ near −3.5 and a small ε₂.", "From 5.49 eV to 7.03 eV, ε₁ is negative for one polarisation and positive for another, and that is the widest of several such stretches. But to count as hyperbolic it has to be larger in size than ε₂ in both, and no such range is 0.05 eV wide. Within that stretch it comes nearest at 6.16 eV, where ε is 2.9 + 9.3i across c and −1.8 + 8.4i along c.", "The remaining notes are on the crystal's structure and ground state.", "The magnetic order is undecided, since the lowest states are too close to rank with confidence. Only some starts reach its moments, and DFT often gives such a metal moments that the real one lacks, so this one's may not be real."]}, "run_times": {"this_property": ["r²SCAN single point with independent-particle optics (24 atoms, 512 k-points, 115 empty bands, spin-polarised): 3.1 h on 16 vCPUs (AMD EPYC)."]}}